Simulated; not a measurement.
{"material": "Pm-3m ZrRh₃(111) on P6₃/mmc Zr₂InN(0001)", "family": "joints between two conductors", "design": {"substrate": "Zr2InN", "film": "ZrRh3", "fit": 1}, "method": "One abrupt interface between two stoichiometric slabs in vacuum, at 0 K, with the film strained to the substrate. Indices are on the axes of each space group's standard setting. Each crystal was relaxed beforehand in r²SCAN+rVV10 in VASP. The learned potential PET-MAD ranked its faces and endings, and with D3 chose the arrangement, and but for magnetic metals and some other magnets set the film's thinning and inner displacements and each slab's far face, which DFT holds as they are. r²SCAN+rVV10 in our DFT code (PAW, 480 eV, dipole correction) relaxed up to 6 Å on each side of the interface, and the same atoms of each slab alone, for up to three pairs of endings. The values are those of the pair with the highest work of separation less the cost of its two cuts, which is the potential's less what the bare slabs gain in DFT.", "check_against_measurements": {"summary": "The works were compared with published values for 30 pairs. The 6 pairs of solid elements, whose values rest on estimated surface energies, were 0.27 J/m² off (root mean square), but the 24 of a metal on a carbide, nitride or boride, mostly measured as liquid drops and then raised by 28% (the median by which the solid metals' calculated surface energies exceed their liquids' measured surface tensions), were 1.3 J/m² too high on average, and their differences hardly beat predicting none (1.15 against 1.26 J/m²). The work functions of 41 faces, nearly all of elements, were 0.31 eV off, and 0.11 eV too low on average. Works between other compounds, and the distance, are unchecked. About a fifth of the library was added after this comparison: most of its magnets, ordered alloys and semimetals, every crystal of over 24 atoms, and those with Pr, Nd or a noble gas.", "properties": {"work of separation": {"bar": "missed, with an error in a change of 1.18 J/m², against a bar of 0.45 and 1.44 for predicting no change", "least_change_taken_as_resolved": "1.45 J/m²"}, "contact potential": {"bar": "missed, with an error in a change of 0.41 eV, against a bar of 0.30 and 0.82 for predicting no change", "least_change_taken_as_resolved": "0.45 eV"}}}, "warnings": ["Nothing tests how far the two crystals would react in time, or whether this interface could be grown. Other faces, endings or oxygen contents can give very different values."], "substrate": {"formula": "Zr2InN", "space_group": "P6_3/mmc", "lattice_lengths_A": [3.285, 3.285, 14.876], "face": "(0001)", "cells_in_the_ending": 1, "outer_planes_before_relaxing": "Zr, N at 1.3 Å, Zr at 2.5 Å", "on_the_relaxed_bare_face": "each element's outermost atom lies at a depth of 0.0 Å for Zr, 1.2 Å for N and 4.9 Å for In", "bare_work_function_eV": 4.58}, "film": {"formula": "ZrRh3", "space_group": "Pm-3m", "lattice_lengths_A": [3.922, 3.922, 3.922], "face": "(111)", "cells_in_the_ending": 1, "outer_planes_before_relaxing": "ZrRh₃, ZrRh₃ at 2.3 Å", "on_the_relaxed_bare_face": "each element's outermost atom lies at a depth of 0.0 Å for Rh and 0.1 Å for Zr", "note": "The lattice lengths are the unstrained crystal's, and the bare levels the strained film's.", "bare_work_function_eV": 4.46}, "fit": "1 cell of ZrRh₃(111) on 3 of Zr₂InN(0001), with [1-10] along [1-100], in 28.0 Å² and 48 atoms; the film is strained by +2.6% and +2.6% in the plane and −1.4% along its normal", "values": {"work_of_separation_J_per_m2": 5.07, "shortest_distance_across_A": 2.57, "contact_potential_eV": -0.12}, "standard_errors": {}, "definitions": {"work_of_separation_J_per_m2": "The energy to part the interface into two relaxed slabs, with the film still strained.", "shortest_distance_across_A": "The shortest distance between an atom of the substrate and one of the film.", "contact_potential_eV": "The film's work function less the substrate's, on the bare faces that join."}, "search": ["the learned potential PET-MAD, with D3's dispersion, relaxed 32 placings of 2 pairs of endings, and has a work of separation of 5.00 J/m² for this one", "Zr₂InN ends, before relaxing and in one cell of its face, in Zr, N at 1.3 Å, Zr at 2.5 Å", "ZrRh₃ ends, before relaxing and in one cell of its face, in ZrRh₃, ZrRh₃ at 2.3 Å"], "other_endings": [], "bonding": "shortest distance across 2.57 Å (Rh–Zr, the film's atom first); contacts within 1.17 times their covalent radii and 0.7 Å of both atoms' shortest: Rh–Zr 25.0 per nm² at 2.57–3.28 Å, Zr–Zr 3.6 per nm² at 2.89 Å", "structure": {"cell_A": [[0.0, 5.69, 0.0], [-4.928, -2.845, 0.0], [0.0, 0.0, 40.32]], "symbols": "In Zr N Zr In Zr N Zr In Zr N Zr In Zr N Zr In Zr N Zr In Zr N Zr Zr Rh Rh Rh Zr Rh Rh Rh Zr Rh Rh Rh Zr Rh Rh Rh Zr Rh Rh Rh Zr Rh Rh Rh", "substrate_atoms": 24, "positions_from_the_learned_potential_A": [[-3.29, 1.89, 7.24], [-1.65, 0.95, 9.73], [-3.29, -0.0, 10.95], [-3.29, 1.9, 12.22], [-1.64, 0.95, 14.69], [-3.26, 1.9, 17.15], [-3.29, 0.0, 18.4], [-1.62, 0.93, 19.72], [-0.0, 1.89, 7.24], [-3.29, -1.9, 9.73], [-0.0, 5.69, 10.95], [-0.0, 1.9, 12.22], [-3.29, -1.9, 14.69], [-4.91, -0.98, 17.15], [-4.91, -2.83, 18.38], [-3.24, 3.8, 19.76], [-1.65, 4.73, 7.24], [-0.0, 3.79, 9.73], [-1.64, 2.84, 10.95], [-1.64, 4.74, 12.22], [-0.0, 3.79, 14.69], [-1.67, -0.94, 17.14], [-1.65, 2.82, 18.36], [-0.07, 3.81, 19.5], [-1.08, 0.82, 33.04], [-3.54, -0.61, 33.08], [-3.54, 2.25, 33.08], [-1.09, 3.66, 33.08], [-2.73, 3.67, 30.92], [-0.27, 5.1, 30.92], [-0.27, 2.23, 30.92], [-2.71, 0.82, 30.92], [-4.37, 0.82, 28.69], [-1.9, 2.24, 28.69], [-1.9, -0.6, 28.69], [-4.37, -2.03, 28.69], [-1.07, 0.82, 26.51], [-3.54, -0.61, 26.46], [-3.54, 2.24, 26.47], [-1.09, 3.66, 26.47], [-2.76, 3.67, 24.2], [-0.28, 5.09, 24.27], [-0.29, 2.23, 24.27], [-2.68, 0.82, 24.26], [-4.29, 0.81, 22.29], [-1.94, 2.31, 21.93], [-1.9, -0.62, 21.89], [-4.58, -2.02, 21.95]], "relaxed_positions_A": [[-3.29, 1.89, 7.24], [-1.65, 0.95, 9.73], [-3.29, -0.0, 10.95], [-3.29, 1.9, 12.22], [-1.64, 0.95, 14.69], [-3.25, 1.9, 17.16], [-3.27, -0.0, 18.4], [-1.61, 0.92, 19.73], [-0.0, 1.89, 7.24], [-3.29, -1.9, 9.73], [-0.0, 5.69, 10.95], [0.0, 1.9, 12.22], [-3.29, -1.9, 14.69], [-4.91, -0.97, 17.16], [-4.9, -2.82, 18.38], [-3.23, 3.8, 19.76], [-1.65, 4.73, 7.24], [-0.0, 3.79, 9.73], [-1.64, 2.84, 10.95], [-1.64, 4.74, 12.22], [0.0, 3.79, 14.69], [-1.65, -0.95, 17.16], [-1.64, 2.81, 18.37], [-0.05, 3.81, 19.54], [-1.12, 0.82, 33.1], [-3.58, -0.62, 33.14], [-3.58, 2.25, 33.14], [-1.13, 3.66, 33.14], [-2.77, 3.66, 30.98], [-0.3, 5.09, 30.98], [-0.31, 2.23, 30.98], [-2.75, 0.82, 30.98], [-4.41, 0.82, 28.75], [-1.94, 2.24, 28.75], [-1.94, -0.61, 28.75], [-4.41, -2.03, 28.75], [-1.11, 0.82, 26.57], [-3.57, -0.61, 26.51], [-3.57, 2.25, 26.52], [-1.13, 3.66, 26.51], [-2.77, 3.67, 24.24], [-0.3, 5.12, 24.32], [-0.31, 2.23, 24.32], [-2.7, 0.82, 24.3], [-4.36, 0.83, 22.36], [-1.97, 2.29, 21.93], [-1.92, -0.61, 21.91], [-4.58, -2.0, 21.95]], "largest_force_eV_per_A": 0.046}, "run_times": ["structure search with the learned potential PET-MAD and D3 (48 atoms): 103 s on 16 vCPUs (AMD EPYC).", "r²SCAN+rVV10 relaxation of a slab in our DFT code, 3 runs (24 to 48 atoms): 23 to 108 s each on 16 vCPUs (AMD EPYC, Intel Xeon).", "r²SCAN+rVV10 single point of a slab in our DFT code, 3 runs (24 to 48 atoms): 52 to 147 s each on 16 vCPUs (AMD EPYC, Intel Xeon)."]}